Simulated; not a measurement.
{"formula": "Ca4Ag2Au", "space_group": "R-3m", "property": "plasma frequency and Fermi velocity", "method": {"name": "r²SCAN", "program": "The DFT code and BoltzTraP2 26.3.1", "known_error": "In our tests on 28 metals, its plasma frequencies missed the measured ones by 13% in the median and were mostly too high, most of all in the magnets Fe and FeSn, at 1.7 and 2.6 times the measured."}, "notes": ["BoltzTraP2 interpolated the bands from 132 irreducible k-points. The sums over the Fermi surface are at 300 K, without spin–orbit coupling. The plasma frequency is Drude's, unscreened. All electrons are taken to have one mean free path λ, which isn't calculated. Correlations that make electrons heavier are left out."], "structure": {"cell": {"a": 5.157, "c": 25.332}, "sites": [["Ca", "6c", 0, 0, 0.1235], ["Ca", "6c", 0, 0, 0.3733], ["Ag", "6c", 0, 0, 0.2499], ["Au", "3a", 0, 0, 0]], "relaxed_in": "r²SCAN", "starting_structure": "a calculated one from the Alexandria database"}, "values": {"plasma_frequency_eV": 3.55, "rms_fermi_velocity_1e5_m_per_s": 3.67, "resistivity_times_mean_free_path_1e-16_ohm_m2": 18.7, "lowest_plasma_frequency_eV": 3.39, "highest_plasma_frequency_eV": 3.63, "resistivity_times_mean_free_path_along_best_axis_1e-16_ohm_m2": 17.8, "resistivity_times_mean_free_path_along_worst_axis_1e-16_ohm_m2": 20.6}, "ground_state": {"method": "r²SCAN", "program": "dft", "energy_above_hull_meV_per_atom": 84, "magnetic_order": "none"}, "notes_on_the_results": {"notes": ["The plasma frequency is 3.63 eV in the ab plane and 3.39 along c, with a root mean square of 3.55. On their own k-mesh, these sums have 0.99 states per eV and atom at the Fermi level.", "The resistivity times λ is 17.8 × 10⁻¹⁶ Ω m² in the ab plane and 20.6 along c, with a harmonic mean of 18.7."]}, "run_times": {"this_property": ["r²SCAN single point with band energies, 2 runs (7 atoms, 256 k-points): 15 s (bands at 50 k-points) and 23 s (bands at 132 k-points) on 4 vCPUs (Intel Xeon).", "r²SCAN single point with band energies (7 atoms, 256 k-points, bands at 320 k-points): 10 s on 16 vCPUs (Intel Xeon).", "BoltzTraP2, band interpolation and Boltzmann transport, 2 runs (7 atoms, 5 bands): 4 s (50 irreducible k-points) and 5 s (132 irreducible k-points) on 4 vCPUs.", "Together these used 5.8 vCPU-minutes."]}}